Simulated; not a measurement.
{"formula": "ZrC", "space_group": "Fm-3m", "property": "the elastic constants, and the bulk, shear and Young's moduli", "method": {"name": "small strains, starting from the crystal as relaxed in optB88-vdW", "program": "VASP 6.6.1", "run_in": "optB88-vdW", "as_run": ["VASP strained the relaxed crystal, in optB88-vdW."], "in_general": "The cell is strained slightly along each independent direction, its atoms are relaxed, and the elastic constants are read from the stresses, in the ground state's own method and magnetic order. The moduli are Hill's means for a dense polycrystal at 0 K. They say how a perfect crystal gives at first, and nothing of when it yields or breaks. Our DFT code, VASP or ABINIT gives the forces and stresses, and our own scripts fit the constants to them. Outside our DFT code they also relax the atoms, and they correct VASP's stress for its cutoff."}, "notes": ["VASP strained the relaxed crystal, in optB88-vdW."], "structure": {"cell": {"a": 4.711}, "sites": [["Zr", "4a", 0, 0, 0], ["C", "4b", 0.5, 0.5, 0.5]], "relaxed_in": "optB88-vdW", "starting_structure": "a measured one from the Crystallography Open Database"}, "values": {"bulk_modulus_in_GPa": 225, "shear_modulus_in_GPa": 164, "Young's_modulus_in_GPa": 396}, "notes_on_the_results": {"notes": ["Elastic constants in GPa (atoms relaxed under strains of about 2%): C₁₁ = 468, C₁₂ = 103, C₄₄ = 153.", "A polycrystal, by Hill's mean: bulk modulus 225 GPa, shear modulus 164 GPa, Young's modulus 396 GPa, Poisson's ratio 0.21."]}, "run_times": {"this_calculation": ["The learned potential PET-OMat, finite-difference Hessian to precondition DFT's relaxation, 2 runs (2 atoms): 1 s each on 4 vCPUs (AMD EPYC).", "VASP, optB88-vdW relaxation in a fixed cell for the elastic constants, 2 runs (2 atoms, 25×25×25 k-mesh, 1 step): 98 s to 2.0 min each on 16 vCPUs (AMD EPYC).", "Together these used 58 vCPU-minutes."]}}